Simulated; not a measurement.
{"material": "amorphous Si₂N₂O", "defect": "Ta in place of Si", "method": "These results are calculated by density functional theory, in the hybrid HSE06 unless a key names another functional. The film is modelled by 6 periodic cells, with no surface, which were chosen from 32 for a low energy, a wide gap and few dangling bonds. First the learned potential PET-MAD-S 1.6 quenched 1 from the melt at about 60 K/ps, with springs to keep hot anions from pairing; learned NEP potentials quenched 5 from the melt at about 4 K/ps and a chosen density, with springs against gas molecules, and the learned PET-MAD-S 1.6 annealed those. r²SCAN then aged each by keeping whichever of over 100 local disturbances lowered it, and r²SCAN+rVV10 relaxed it to zero stress. Plain r²SCAN then relaxed its atoms once more. Each site is a random Si atom of a cell. The film only relaxes about the defect, and isn't melted or annealed with it, so an impurity that was there during growth may be bonded otherwise. Our plane-wave PAW DFT code relaxed each charge at fixed volume and spin, first in r²SCAN (500 eV) from distorted starts and from the neighbouring charges' structures, and then in HSE06 (450 eV) from the best of those, at the k-point (¼, ¼, ¼), with Γ too for the band edges. Spin–orbit coupling and zero-point motion are left out. Charged cells have Kumagai and Oba's correction, and vertical levels that of Gake et al., both in our own code, with the film's dielectric constants from perturbation theory in r²SCAN, at Γ in one to three of its cells.", "known_error": "In our tests, mostly on vacancies, H and main-group guests in oxides and nitrides, a site's thermodynamic level in HSE06 moved by 0.05 eV in VASP at the same structures (root mean square), by 0.2 in a cell four times as large, and by 0.2 with 60% more starts, which moved a mean of six sites by 0.1. Most hardly moved, and a few by 1 eV or more. Those starts moved HSE06's vertical levels by 0.4 eV, and formation energies in both HSE06 and r²SCAN by 0.2, apart from two sites in Si₃N₄. Where we compared them, HSE06's gaps of such cells lay from about 1.5 eV under measured ones (SiO₂ and AlN) to about 1 over (Nb₂O₅), so whether a level near an edge is in a real film's gap isn't settled.", "check_against_measurements": "We found no measured level of an identified defect in an amorphous nitride. In HSE06, eleven vertical levels in amorphous oxides were 0.9 eV from measured absorption, photoemission and detrapping energies (root mean square), which misses our bar of 0.6, though an absorption also has the attraction that these leave out. The error in a change was 1.2 eV, against 2.1 for predicting none. HSE06's thermodynamic levels in two silicate glasses failed against redox potentials in melts: under 80% of pairs were in order, and changes were worse than predicting none. A melt compensates each charge and these cells don't, and the errors follow the defect's charge, by about 1 eV for each unit.", "definitions": "A level is the Fermi level at which two relaxed charges are equal in energy, whatever barrier lies between them. A vertical level keeps the atoms of its first charge, and has no attraction between electron and hole. Each method's edges are its own highest filled and lowest empty levels of the same cell with nothing added. They can be tail states, and they and the film's own traps can lie on the miscoordinated atoms that a fast quench leaves. U is the level at which a charge gains an electron less that at which it loses one. It is given only at sites where every carrier is on or beside the defect, and the spin on the Ta changes in both steps with no bond between anions made or broken, so its mean needn't be the difference of the mean levels. A carrier counts as spread if under about half of it lies in a sphere of 15 atoms' volume. So small a cell can't hold a shallow, hydrogen-like state. A state with no unpaired electron is spin-restricted. Each method has its own state of each charge, which is the lowest that it found, except that one with a spread carrier has to be 0.7 eV lower to count, and one with a carrier trapped elsewhere 0.5 eV. Charges that weren't tried can be lower, as the film itself can trap further carriers. A bond is any contact within 0.45 Å of the covalent radii's sum that no third atom bridges at over 80°. Formation energies have the Fermi level at the method's own valence edge, and exchange atoms with bcc Ta and Si. They leave out what the glass itself gained, where undoing the defect shows a gain. If the Ta held all the change, its formal valence would be the charge plus 4. An atom's spin or share is that in its Voronoi cell.", "charges_tried": ["+1", "0", "−1"], "site": "6 of 6", "place_angstrom": [7.42, 9.69, 3.92], "bonds_of_the_Si_that_was_there_in_r2scan": "O at 1.63, N at 1.75, N at 1.78, N at 1.79 Å", "the_host_cells_atoms_by_number_of_bonds_in_r2scan": {"N": {"3": 44}, "O": {"2": 20, "3": 2}, "Si": {"4": 42, "5": 2}}, "structure_before_relaxing_made_from_the_r2scan_host": {"lattice_angstrom": [[10.602, 0.083, -0.054], [0.084, 11.062, -0.032], [-0.054, -0.032, 10.816]], "positions_angstrom": {"N1": [1.18, 4.73, 6.43], "N2": [1.58, 5.72, 3.87], "N3": [7.95, 3.45, 2.6], "N4": [6.39, 2.63, 0.89], "N5": [0.71, 10.54, 4.69], "N6": [7.68, 6.04, 6.36], "N7": [5.09, 1.87, 3.32], "N8": [0.5, 0.35, 10.41], "N9": [1.75, 10.67, 7.6], "N10": [3.73, 3.99, 5.15], "N11": [10.57, 3.55, 3.62], "N12": [10.17, 7.51, 6.52], "N13": [0.47, 1.92, 6.33], "N14": [1.13, 6.64, 10.46], "N15": [5.77, 1.3, 9.47], "N16": [9.42, 2.08, 1.14], "N17": [5.32, 9.5, 9.59], "N18": [10.58, 5.58, 1.64], "N19": [3.13, 9.51, 5.32], "N20": [6.38, 7.42, 2.72], "N21": [7.07, 0.59, 7.64], "N22": [2.62, 10.17, 10.61], "N23": [6.09, 7.38, 8.45], "N24": [8.04, 8.15, 4.47], "N25": [5.72, 9.97, 3.44], "N26": [0.22, 8.9, 9.09], "N27": [7.38, 8.5, 0.16], "N28": [8.34, 10.9, 10.56], "N29": [8.08, 9.09, 7.98], "N30": [3.73, 8.57, 7.42], "N31": [8.54, 4.3, 10.58], "N32": [3.04, 10.73, 2.77], "N33": [9.77, 10.49, 6.89], "N34": [2.86, 6.34, 1.61], "N35": [1.71, 4.02, 0.22], "N36": [4.87, 0.29, 1.04], "N37": [4.46, 8.61, 1.33], "N38": [9.27, 6.07, 4.09], "N39": [8.59, 10.11, 2.65], "N40": [3.58, 7.42, 9.87], "N41": [3.68, 2.65, 10.72], "N42": [8.71, 1.93, 9.42], "N43": [9.44, 1.37, 3.97], "N44": [8.12, 6.32, 1.61], "O45": [0.46, 10.69, 2.09], "O46": [4.87, 2.58, 7.28], "O47": [5.35, 7.4, 5.78], "O48": [2.03, 2.79, 8.4], "O49": [5.41, 4.29, 3.02], "O50": [7.57, 10.56, 5.29], "O51": [3.0, 5.02, 9.05], "O52": [4.33, 0.14, 7.2], "O53": [5.16, 5.25, 7.16], "O54": [7.67, 3.92, 7.96], "O55": [6.46, 3.69, 5.6], "O56": [5.51, 6.3, 0.45], "O57": [1.63, 7.01, 8.02], "O58": [2.65, 6.65, 5.86], "O59": [9.03, 3.58, 5.77], "O60": [1.61, 8.43, 3.27], "O61": [1.81, 1.58, 1.53], "O62": [2.93, 3.52, 2.62], "O63": [3.9, 7.56, 3.81], "O64": [10.26, 3.92, 8.35], "O65": [10.0, 8.79, 0.72], "O66": [9.3, 6.73, 10.06], "Si67": [0.99, 6.46, 6.71], "Si68": [0.83, 3.27, 7.41], "Si69": [1.46, 5.56, 0.87], "Si70": [4.6, 0.22, 2.77], "Si71": [0.49, 0.11, 6.39], "Si72": [4.19, 3.35, 3.59], "Si73": [10.58, 5.25, 3.33], "Si74": [7.97, 6.9, 3.22], "Si75": [5.02, 3.87, 6.34], "Si76": [5.09, 8.48, 2.91], "Si77": [1.33, 10.3, 9.33], "Si78": [4.08, 7.1, 0.64], "Si79": [2.56, 2.9, 1.18], "Si80": [10.09, 2.6, 5.0], "Si81": [8.82, 3.58, 9.04], "Si82": [7.42, 0.81, 9.34], "Si83": [8.55, 9.61, 0.88], "Si84": [2.66, 3.58, 9.68], "Si85": [7.76, 4.31, 6.38], "Si86": [2.15, 9.88, 3.95], "Si87": [10.47, 7.86, 10.28], "Si88": [4.6, 8.18, 8.77], "Si89": [8.03, 3.11, 0.84], "Si90": [3.24, 10.12, 6.94], "Si91": [9.8, 8.94, 7.67], "Si92": [5.43, 1.14, 7.81], "Si93": [4.38, 9.95, 0.17], "Si94": [2.38, 5.04, 5.22], "Si95": [8.05, 10.49, 6.83], "Si96": [1.72, 11.09, 1.07], "Si97": [9.41, 2.57, 2.75], "Si98": [3.81, 7.97, 5.78], "Si99": [6.9, 8.67, 9.28], "Si100": [6.31, 2.99, 2.57], "Si101": [2.34, 6.48, 9.31], "Si102": [8.84, 7.02, 5.48], "Si103": [10.1, 10.91, 3.35], "Si104": [6.14, 6.57, 6.96], "Si105": [2.43, 7.05, 3.11], "Si106": [5.16, 1.74, 0.12], "Si107": [9.22, 5.72, 0.52], "Si108": [6.75, 7.16, 1.07], "Si109": [9.57, 1.02, 10.62], "Ta110": [7.42, 9.69, 3.92]}}, "gap_in_hse06_ev": 4.62, "gap_in_r2scan_ev": 3.67, "levels": [{"charges": "+1/0", "above_valence_edge_in_hse06_ev": 3.23, "below_conduction_edge_in_hse06_ev": 1.39, "above_valence_edge_in_r2scan_ev": 2.52}, {"charges": "0/−1", "above_valence_edge_in_hse06_ev": 3.09, "below_conduction_edge_in_hse06_ev": 1.53, "above_valence_edge_in_r2scan_ev": 2.47}, {"charges": "+1/−1", "above_valence_edge_in_hse06_ev": 3.16, "below_conduction_edge_in_hse06_ev": 1.46, "above_valence_edge_in_r2scan_ev": 2.5}], "vertical_levels": [{"from_charge": "+1", "to_charge": "0", "above_valence_edge_in_hse06_ev": 4.14, "below_conduction_edge_in_hse06_ev": 0.48}, {"from_charge": "0", "to_charge": "+1", "above_valence_edge_in_hse06_ev": 1.83, "below_conduction_edge_in_hse06_ev": 2.78}, {"from_charge": "0", "to_charge": "−1", "above_valence_edge_in_hse06_ev": 4.68, "below_conduction_edge_in_hse06_ev": -0.06, "notes_on_hse06": ["Here it lies within the conduction band."]}, {"from_charge": "−1", "to_charge": "0", "above_valence_edge_in_hse06_ev": 1.82, "below_conduction_edge_in_hse06_ev": 2.8}], "u_by_charge_in_hse06_ev": {"0": -0.15}, "states_in_hse06": [{"charge": "+1", "unpaired_electrons": 0, "lowest_of_the_charges_tried_at_fermi_levels": "below 3.16 eV", "formation_energy_in_r2scan_ev": -1.42, "correction_included_in_hse06_ev": 0.46, "bonds_of_the_added_Ta": "O at 1.83, N at 1.94, N at 1.95, N at 1.98, N at 2.25 Å", "unpaired_electrons_tried_in_either_method": [0], "starts": {"HSE06": 1, "r²SCAN": 7}, "largest_force_ev_per_angstrom": 0.023, "relaxed_positions_of_atoms_that_moved_over_0.15_angstrom": {"N20": [6.52, 7.8, 2.81], "N24": [8.13, 8.04, 4.63], "N25": [5.45, 10.09, 3.43], "O56": [5.55, 6.38, 0.66], "Si70": [4.44, 0.31, 2.7], "Si76": [4.96, 8.56, 2.89], "Si102": [8.91, 6.88, 5.58], "Si108": [6.78, 7.32, 1.14]}}, {"charge": "0", "unpaired_electrons": 1, "carriers": "on or beside the defect", "formation_energy_in_r2scan_ev": 1.1, "bonds_of_the_added_Ta": "O at 1.88, N at 1.94, N at 1.95, N at 2.04, N at 2.30 Å", "atoms_with_most_spin": [{"atom": "Ta110", "spin": 0.34}, {"atom": "Si103", "spin": 0.26, "from_the_added_atom_angstrom": 2.9, "bonds": "O at 1.65, N at 1.75, N at 1.84, N at 1.91 Å"}, {"atom": "N39", "spin": 0.1, "from_the_added_atom_angstrom": 1.9, "bonds": "Si at 1.73, Si at 1.91, Ta at 1.94 Å"}], "other_minima": [{"uncorrected_energy_over_this_in_hse06_ev": -0.37, "unpaired_electrons": 1, "carriers": "some trapped elsewhere in the film"}], "unpaired_electrons_tried_in_either_method": [1], "starts": {"HSE06": 2, "r²SCAN": 9}, "largest_force_ev_per_angstrom": 0.044, "relaxed_positions_of_atoms_that_moved_over_0.15_angstrom": {"N20": [6.56, 7.81, 2.79], "N24": [8.21, 8.05, 4.61], "N25": [5.5, 10.12, 3.43], "N39": [8.59, 10.2, 2.34], "O50": [7.31, 10.45, 5.52], "O56": [5.56, 6.36, 0.67], "Si70": [4.47, 0.3, 2.71], "Si83": [8.61, 9.63, 0.7], "Si102": [8.93, 6.87, 5.57], "Si108": [6.8, 7.31, 1.13]}}, {"charge": "−1", "unpaired_electrons": 0, "carriers": "on or beside the defect", "lowest_of_the_charges_tried_at_fermi_levels": "above 3.16 eV", "formation_energy_in_r2scan_ev": 3.58, "correction_included_in_hse06_ev": 0.1, "bonds_of_the_added_Ta": "N at 1.84, O at 1.93, N at 1.96, N at 2.15, N at 2.38, Si at 2.72 Å", "other_minima": [{"uncorrected_energy_over_this_in_hse06_ev": 0.26, "unpaired_electrons": 2, "carriers": "some trapped elsewhere in the film"}], "unpaired_electrons_tried_in_either_method": [0, 2], "starts": {"HSE06": 2, "r²SCAN": 21}, "largest_force_ev_per_angstrom": 0.03, "relaxed_positions_of_atoms_that_moved_over_0.15_angstrom": {"N5": [0.9, 10.69, 4.85], "N20": [6.56, 7.78, 2.73], "N24": [8.19, 8.04, 4.56], "N25": [5.49, 10.11, 3.48], "N27": [7.41, 8.38, -0.08], "N28": [8.36, 10.85, 10.24], "N39": [8.1, 10.18, 2.0], "O45": [0.39, 10.64, 2.29], "O50": [7.4, 10.64, 5.37], "O56": [5.53, 6.33, 0.64], "Si83": [8.5, 9.58, 0.54], "Si96": [1.66, 11.04, 1.24], "Si99": [6.88, 8.66, 9.13], "Si102": [8.93, 6.89, 5.52], "Si103": [10.08, 10.76, 3.68], "Ta110": [7.58, 9.7, 3.7]}}]}